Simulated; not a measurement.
{"formula": "Nb5Ge3", "space_group": "I4/mcm", "property": "relaxed structure and ground state", "method": {"name": "PBEsol", "program": "dft", "in_general": "The crystal is relaxed with density functional theory in a plane-wave PAW code, using PBEsol, a GGA functional, with spin. DFT starts from a learned potential's guess (PET-MAD or PET-OMat) where that lies near the starting structure, and from the starting structure too where the guess goes far. A few collinear magnetic orders are tried wherever a moment survives, and the relaxation keeps the starting symmetry unless such an order lowers it. All this is at 0 K, for perfectly ordered crystals, without zero-point energy, spin–orbit coupling, a Hubbard U or long-range dispersion forces."}, "values": {"volume_Å3_per_atom": 16.31, "density_g_per_cm3": 8.68, "formation_energy_eV_per_atom": -0.551, "band_gap_eV": 0.0, "magnetic_order": "none"}, "structure": {"cell": {"a": 10.119, "c": 5.099}, "sites": [["Nb", "4b", 0, 0.5, 0.25], ["Nb", "16k", 0.076, 0.2223, 0], ["Ge", "4a", 0, 0, 0.25], ["Ge", "8h", 0.1655, 0.6655, 0]], "relaxed_in": "PBEsol", "starting_structure": "a calculated one from the Materials Project", "before_relaxation": {"space_group": "I4/mcm", "cell": {"a": 10.213, "c": 5.162}, "sites": [["Nb", "4b", 0, 0.5, 0.25], ["Nb", "16k", 0.0757, 0.2223, 0], ["Ge", "4a", 0, 0, 0.25], ["Ge", "8h", 0.1652, 0.6652, 0]]}}, "notes_on_the_results": {"notes": ["Relaxed Nb₅Ge₃: space group I4/mcm, 16 atoms in the primitive cell, 16.31 Å³ per atom, 8.68 g/cm³", "Neighbours: Nb1 has 10 Nb (2 at 2.55 and 8 at 3.18 Å) and 4 Ge at 2.69 Å. Nb2 has 6 Ge at 2.68 to 2.93 Å and 9 Nb at 2.89 to 3.36 Å. Ge1 has 2 Ge at 2.55 Å and 8 Nb at 2.70 Å. Ge2 has 10 Nb (2 at 2.68, 4 at 2.69 and 4 at 2.93 Å).", "Formation energy: −0.551 eV per atom, from bcc Nb (space group Im-3m) and Ge (space group Fd-3m).", "Magnetism: no moments. No lower state came from starting with parallel spins.", "Band gap (PBEsol): none, so it is a metal. The density of states at the Fermi level, averaged over about 0.1 eV, is 0.47 per eV per atom."]}, "run_times": {"this_calculation": ["PBEsol single point, 5 runs (16 atoms): from 7 s (45 k-points, spin-polarised) to 17 s (360 k-points) on 4 vCPUs (AMD EPYC), summing to 56 s.", "PBEsol relaxation (16 atoms, 160 k-points, 5 steps): 6 s on 16 vCPUs (AMD EPYC).", "PBEsol single point with band energies (16 atoms, 160 k-points, bands at 129 k-points): 13 s on 16 vCPUs (AMD EPYC).", "Together these used 8.8 vCPU-minutes."]}}